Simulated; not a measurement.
{"formula": "BaV2TeO8", "space_group": "P2_1/c", "property": "band gap under pressure", "method": {"name": "r²SCAN, from cells of slightly less and more volume with the shape and atoms relaxed, at 0 K", "program": "dft", "known_error": "In our tests of r²SCAN on nine mostly stiff crystals without moments, the gap's dE/d ln V was on average 1.0 eV from the measured one and its dE/dP 7 meV per GPa, though a soft crystal's error per GPa can be many times that."}, "notes": ["The slopes leave out spin–orbit coupling, which can change them.", "The remaining notes are on the crystal's structure and ground state.", "In our tests on thirteen oxides of pentavalent V, the gap in r²SCAN was from 13% narrower than the measured one to 30% wider, and more often wider."], "caution": "Some of these results are doubtful; see the notes after them.", "values": {"gap_slope_with_pressure_meV_per_GPa": null, "gap_slope_with_log_volume_eV": null, "least_direct_gap_slope_with_log_volume_eV": null, "hydrostatic_bulk_modulus_GPa": 38.1}, "structure": {"cell": {"a": 9.675, "b": 5.625, "c": 14.302, "beta": 111.8}, "sites": [["Ba", "4e", 0.2533, 0.1867, 0.161], ["V", "4e", 0.0185, 0.1508, 0.3649], ["V", "4e", 0.494, 0.1595, 0.4124], ["Te", "4e", 0.2161, 0.6666, 0.4079], ["O", "4e", 0.0674, 0.1277, 0.2662], ["O", "4e", 0.0749, 0.6202, 0.937], ["O", "4e", 0.1043, 0.0994, 0.941], ["O", "4e", 0.1638, 0.6712, 0.1733], ["O", "4e", 0.3457, 0.6126, 0.5439], ["O", "4e", 0.3626, 0.1372, 0.8595], ["O", "4e", 0.3737, 0.543, 0.9543], ["O", "4e", 0.487, -0.0103, 0.6807]], "relaxed_in": "r²SCAN", "starting_structure": "a measured one from the Crystallography Open Database"}, "ground_state": {"method": "r²SCAN", "program": "dft", "energy_above_hull_meV_per_atom": 3, "band_gap_eV": 2.85, "band_gap_with_spin_orbit_eV": 2.84, "magnetic_order": "none"}, "notes_on_the_results": {"notes": ["With 2% less and more volume (steps of 0.02 in ln V), and the shape and atoms relaxed, the pressure changes by +0.78 and −0.74 GPa, which is a bulk modulus of 38.1 GPa. Each 1% of volume changes a by 0.51%, b by 0.12% and c by 0.48%, and the angles too.", "The r²SCAN gap changes by −27 meV when squeezed and by +37 meV when stretched. Those make no single slope. The squeezed side alone gives a dE/d ln V of 1.36 eV and the stretched side 1.86, and neither counts as a result.", "The least direct gap changes by −40 meV when squeezed and by +52 meV when stretched. Those make no single slope. The squeezed side alone gives a dE/d ln V of 2.02 eV and the stretched side 2.61, and neither counts as a result."]}, "run_times": {"this_property": ["r²SCAN relaxation in a fixed cell, 9 runs (48 atoms, 60 k-points): from 57 s (4 steps) to 2.1 min (10 steps) on 16 vCPUs (AMD EPYC), summing to 14 min.", "r²SCAN single point with band energies, 3 runs (48 atoms, 12 k-points, bands at 38 k-points): 25 to 27 s each on 16 vCPUs (AMD EPYC), summing to 78 s.", "Together these used 4.1 vCPU-hours."]}}